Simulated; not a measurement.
{"formula": "MgPd6Sb2", "space_group": "P-62m", "property": "Bader charges", "method": {"name": "r²SCAN, with Bader's analysis of the density", "program": "our DFT code", "known_error": "In our tests on over 100 crystals, our DFT code's and VASP's mean charges of an element differed by 0.01 e in the median, and by about 0.3 e at most, in perchlorates, where our DFT code's match a calculation with all the electrons."}, "notes": ["Sites are numbered by element in the order of the structure's list, and are given only where an element's atoms differ by 0.05 e or more.", "A Bader charge is not an oxidation state: in a salt it's usually smaller, and in an alloy it also counts how the atoms share the space.", "Our own script averages the atoms' charges, and gives any maximum of the density on a bond between two like atoms of a non-metal or metalloid to those atoms.", "Electrons between the atoms, as in an electride, count as an atom's unless the density has a maximum there.", "The values leave out spin–orbit coupling."], "structure": {"cell": {"a": 7.349, "c": 3.196}, "sites": [["Mg", "1a", 0, 0, 0], ["Pd", "3f", 0.3712, 0, 0], ["Pd", "3g", 0.7122, 0, 0.5], ["Sb", "2d", "1/3", "2/3", 0.5]], "relaxed_in": "r²SCAN", "starting_structure": "a calculated one from the Alexandria database"}, "values": {"mean_charges_e": {"Mg": 1.58, "Pd": -0.44, "Sb": 0.52}, "charges_of_unlike_sites_e": {"Pd1": -0.34, "Pd2": -0.54}, "mean_basin_volumes_Å3": {"Mg": 5.3, "Pd": 18.2, "Sb": 17.6}}, "ground_state": {"method": "r²SCAN", "program": "our DFT code", "energy_above_hull_meV_per_atom": 62, "magnetic_order": "none"}, "run_times": {"this_property": ["Our DFT code, r²SCAN single point with Bader charges (9 atoms, 784 k-points): 46 s on 4 vCPUs (Intel Xeon)."]}}